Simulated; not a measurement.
{"formula": "Mo9Se11", "space_group": "Cmcm", "property": "surface energy and work function", "of": {"face": "(0 0 1)", "termination": "3 Se, with 3 Mo at 1.24 Å beneath it as cut"}, "method": {"name": "r²SCAN on a slab", "program": "dft", "known_error": "In our r²SCAN tests, work functions were 0.2 eV too low on average and up to 0.7 (37 faces of 16 crystals), and five elements' mean surface energies within 21% of measurement; compounds' are untested."}, "notes": ["The surface stress is rough: in our test on one face of a metal, it went from 0.8 to 1.9 N/m with the mesh and the thickness.", "The cut breaks 5.0 Mo–Se (2.62 Å) bonds per nm², for the two new faces together.", "The slab is bare and stoichiometric. A learned potential (PET-OMat) chose its cut and starting positions, from which r²SCAN relaxed it. A reconstruction may have been missed, and no other thickness was tried.", "The remaining notes are on the crystal's structure and ground state.", "A real form can lie above another if it is made at high pressure or temperature. DFT can also misrank two forms, as r²SCAN puts rutile above anatase, and hcp Co above bcc."], "caution": "Some of these results are doubtful; see the notes after them.", "structure": {"cell": {"a": 12.064, "b": 13.185, "c": 11.221}, "sites": [["Mo", "4c", 0, 0.1462, 0.25], ["Mo", "8f", 0, 0.3202, 0.13], ["Mo", "8g", 0.1881, 0.3788, 0.25], ["Mo", "16h", 0.1898, 0.2071, 0.1302], ["Se", "4c", 0, 0.4879, 0.25], ["Se", "8f", 0, 0.1495, 0.019], ["Se", "8g", 0.1442, 0.763, 0.25], ["Se", "8g", 0.1779, 0.0395, 0.25], ["Se", "16h", 0.1735, 0.3803, 0.0195]], "relaxed_in": "r²SCAN", "starting_structure": "a calculated one from the Materials Project", "slab": {"atoms": 40, "thickness_A": 11.2, "surface_cell": {"a": 8.94, "b": 8.94, "gamma": 95.1}}}, "values": {"surface_energy_J_per_m2": 0.37, "work_function_eV": 5.49, "tensile_surface_stress_averaged_over_directions_N_per_m": 0.3, "outer_atoms_move_out_from_slab_middle_A": {"Se": 0.02}}, "ground_state": {"method": "r²SCAN", "program": "dft", "energy_above_hull_meV_per_atom": 60, "magnetic_order": "antiferromagnetic", "kind_of_order_is_decided_in_this_method": false}, "notes_on_the_results": {"notes": ["The slab loses the crystal's weak moments, of up to 0.17 μB, so its energy is counted from the crystal without them. A run can lose moments even where they would lower its energy, so a slab with moments may be lower.", "The atoms of so soft a crystal can stay where the learned potential left them, with forces under the limit, so the outer atoms' moves are unsure.", "The remaining notes are on the crystal's structure and ground state.", "Another structure of this formula, a measured one (COD 4327371) in space group P6_3/m, lies 8 meV per atom below the crystal.", "The magnetic order is undecided, since the lowest states are too close to rank with confidence. DFT often gives a metal weak moments that the real one lacks, so this one's may not be real."]}, "run_times": {"this_property": ["The learned potential PET-OMat, first guess at the structure, which DFT may not use (40 atoms): 9 s on 4 vCPUs (AMD EPYC).", "The learned potential PET-OMat, screening and relaxations of candidate slabs, 3 runs (at most 96 atoms): from 62 s (1 face) to 4.8 min (7 faces) on 16 vCPUs (AMD EPYC), summing to 7.6 min.", "r²SCAN relaxation in a fixed cell, 6 runs (spin-polarised, cell with vacuum): from 4.3 min (40 atoms, 25 k-points, 10 steps) to 47 min (80 atoms, 20 k-points, 15 steps) on 16 vCPUs, summing to 1.7 h.", "r²SCAN single point, 12 runs: from 66 s (40 atoms, 250 k-points) to 14 min (80 atoms, 35 k-points, spin-polarised, cell with vacuum) on 16 vCPUs (AMD EPYC), summing to 59 min.", "Together these used 45 vCPU-hours.", "These runs were for 4 cuts of its faces together."]}}